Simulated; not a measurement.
{"formula": "TmPdZn", "space_group": "P-62m", "property": "Bader charges", "method": {"name": "r²SCAN, with Bader's analysis of the density", "program": "our DFT code", "known_error": "In our tests on ten compounds of lanthanides with 4f in the core, our DFT code's charge on the lanthanide was 0.03 to 0.08 e higher than VASP's, and no other element's differed by more."}, "notes": ["Sites are numbered by element in the order of the structure's list, and are given only where an element's atoms differ by 0.05 e or more.", "A Bader charge is not an oxidation state: in a salt it's usually smaller, and in an alloy it also counts how the atoms share the space.", "Our own script averages the atoms' charges, and gives any maximum of the density on a bond between two like atoms of a non-metal or metalloid to those atoms.", "Electrons between the atoms, as in an electride, count as an atom's unless the density has a maximum there.", "The remaining notes are on the crystal's structure and ground state.", "A real form can lie above another if it is made at high pressure or temperature. DFT can also misrank two forms, as r²SCAN puts rutile above anatase, and hcp Co above bcc.", "Tm is calculated as trivalent, with its 4f electrons held in the core, so their moment and levels are left out. Its PAW file is pslibrary's, regenerated with an added f projector that was set by agreement with VASP."], "caution": "The crystal's structure or ground state is in some doubt; see the notes after the results.", "structure": {"cell": {"a": 7.178, "c": 3.777}, "sites": [["Tm", "3f", 0.4039, 0, 0], ["Pd", "1a", 0, 0, 0], ["Pd", "2d", "1/3", "2/3", 0.5], ["Zn", "3g", 0.7469, 0, 0.5]], "relaxed_in": "r²SCAN", "starting_structure": "a calculated one from the Materials Project"}, "values": {"mean_charges_e": {"Tm": 1.6, "Pd": -1.42, "Zn": -0.18}, "charges_of_unlike_sites_e": {"Pd1": -1.18, "Pd2": -1.54}, "mean_basin_volumes_Å3": {"Tm": 15.6, "Pd": 23.5, "Zn": 17.1}}, "ground_state": {"method": "r²SCAN", "program": "our DFT code", "energy_above_hull_meV_per_atom": 15, "magnetic_order_without_4f_moments": "none"}, "notes_on_the_results": {"notes": ["The remaining notes are on the crystal's structure and ground state.", "The crystal lies 15 meV per atom above another structure of this formula, one from the Materials Project in space group Pnma."]}, "run_times": {"this_property": ["Our DFT code, r²SCAN single point with Bader charges (9 atoms, 637 k-points): 46 s on 4 vCPUs (AMD EPYC)."]}}